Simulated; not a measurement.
{"film": "amorphous HfO₂", "guest": "Rb", "method": "Plane-wave PAW DFT in our DFT code, at Γ, in fixed periodic cells with one added atom of the guest. Many starts were proposed by a learned potential, and r²SCAN found every structure here, with a cutoff of 330 eV, coarse grids and a held total spin. Energies are single points at those structures, with a free spin and the program's search for lower electronic states, in r²SCAN, r²SCAN+rVV10 and PBEsol at 570 eV, and in HSE06 and DD-PBE0 at 510 eV. (The cutoffs are smooth, and the program's warnings quote their upper ends, 10% higher.) Another method may prefer another site, spin or path than r²SCAN's. DD-PBE0 is PBE0 with 1/ε∞ of exact exchange, here 0.23. A full shell with a wide gap was tested for a magnetic state only in r²SCAN. There is no spin–orbit coupling, and no thermal or zero-point term. A cell's highest filled and lowest empty Kohn–Sham levels are given where they lie at the guest, shifted for its images, which can put them outside the gap.", "cells": "The film is modelled by 6 periodic cells, with no surface, which were chosen from 12 for a low energy and a wide gap. First the learned potential PET-MAD-S 1.6 quenched them from the melt at a median rate of about 70 K/ps, with springs to keep hot anions from pairing. r²SCAN, in an earlier build of our DFT code, then aged each by keeping whichever of over 100 local disturbances lowered it, and r²SCAN+rVV10 relaxed it to zero stress. This record uses 4 of them.", "check_against_measurements": "We found no measured energy of solution or charge level to check these against. Ten ions' bonds in silica, two silicate glasses and As₂Se₃ were a mean of 3.7% from those in X-ray absorption, and mostly too long, which missed our mark of 3%. The measured ions have compensating charges nearby, which these lack, and six are in a glass of another composition.", "known_errors": "Cells scatter by a median 0.14 eV, and in 10 trials another seed's first search moved the stablest energy by a mean of 0.15 eV (each about 6% of a typical one), and at worst by 0.65 eV. In cells four times as large, 9 energies at charge +1 moved by a mean of 0.02 eV (about 1%), 16 at +2 by 0.10 eV (2%), and 10 at higher charges by 0.25 eV (5%), and at worst by 0.53 eV. About a tenth of charged sites have a potential that is centred away from the guest, and can be further off. VASP's r²SCAN, at the same structures, differed from 21 energies of solution by a mean of 0.04 eV (1.5%). A search twice as hard found a site over 0.1 eV lower for 16 of 81 charges, and ended that much higher for 3. Real films have rarer and deeper sites, and other defects, than a few small cells do, and their density may differ.", "film_alone": {"atoms_in_a_cell": {"Hf": 36, "O": 72}, "density_g_per_cm3": 9.71, "r²SCAN_permittivity_at_Γ_as_a_median_of_three_cells": {"static": 19.0, "optical": 4.43}, "gap_at_Γ_eV": {"r²SCAN": 4.46, "r²SCAN+rVV10": 4.43, "PBEsol": 3.91, "HSE06": 5.57, "DD-PBE0": 6.14}}, "definitions": "An energy of solution is that of moving one atom from its own crystal (bcc Rb, relaxed in each semilocal method on a dense mesh), or from the vacuum, to the lowest site found in a cell. Any electrons go to or from the middle of that method's gap. A real contact sets another Fermi level, and each eV higher adds the charge × 1 eV, so a negative energy needn't mean that the metal dissolves. A charge is the whole cell's, and needn't be the guest's oxidation state. Its images are corrected by Kumagai and Oba's scheme. Charges from 0 to +1 were tried. A learned potential relaxed over 100 starts in a cell, in its voids and its bonds, and at each charge r²SCAN relaxed the lowest few and some others. The guest replaces no atom, so a slow reaction with the film could end lower. A charge has values only if r²SCAN leaves no loose electron, hole or spin in the film in at least half of the cells, though the film's own bonds may take up or give a pair of electrons. A level under 0 or over the gap lies in a band. Two of the film's atoms count as bonded up to 0.33 Å over their covalent radii's sum, unless both are Si, Ge, B or P and they share two or more N, O or C neighbours. A bond is listed as broken or made only if their distance also changes by over 0.5 Å, and a metal's contacts with metals, Si or Ge aren't listed.", "stablest_charge_at_mid-gap": {"r²SCAN": "+1", "r²SCAN+rVV10": "+1", "PBEsol": "+1", "HSE06": "+1", "DD-PBE0": "+1"}, "its_mean_energy_of_solution_eV": {"from_its_crystal": {"r²SCAN": -0.99, "r²SCAN+rVV10": -1.39, "PBEsol": -1.12}, "from_the_free_atom": {"r²SCAN": -1.73, "r²SCAN+rVV10": -2.21, "PBEsol": -1.96, "HSE06": -1.55, "DD-PBE0": -1.53}}, "references'_moments_μB": {"the_free_atom": 1.0}, "methods_agree_on": {"the_sign_from_its_crystal": true, "the_sign_from_the_free_atom": true}, "by_charge": {"+1": {"mean_from_its_crystal_eV": {"r²SCAN": -0.99, "r²SCAN+rVV10": -1.39, "PBEsol": -1.12}, "mean_from_the_free_atom_eV": {"r²SCAN": -1.73, "r²SCAN+rVV10": -2.21, "PBEsol": -1.96, "HSE06": -1.55, "DD-PBE0": -1.53}, "r²SCAN_lowest_sites": {"cell 1": {"from_its_crystal_eV": 0.17, "charge_correction_in_that_eV": 0.19, "film's_bonds_changed": {"broken": {"Hf–O": 4}, "made": {"Hf–O": 4}}, "neighbours_Å": "O 2.58, O 2.65, O 2.66, O 2.75, O 2.78, O 2.80, O 2.97, O 3.02, Hf 3.03, O 3.16, O 3.21, O 3.21, O 3.33", "guest's_Bader_charge_e": 0.8, "cell's_moment_μB": 0, "atoms_within_3.6_Å_of_the_guest_xyz": "O -1.19 -2.01 1.10; O 1.00 -0.83 -2.31; O 1.28 1.86 1.41; O 2.13 -0.96 1.44; O 0.44 2.06 -1.82; O -2.65 0.82 -0.35; O 0.91 -2.80 -0.37; O -0.83 2.89 0.31; Hf -1.62 2.11 -1.45; Hf 0.58 -1.96 2.30; O 3.11 0.19 -0.54; O -1.36 -2.20 -1.90; O -1.76 1.17 2.42; O -1.90 0.08 -2.73; Hf 2.62 -1.70 -1.33; Hf 1.18 3.30 -0.29; Hf -3.09 -1.16 -1.34"}, "cell 2": {"from_its_crystal_eV": -1.22, "charge_correction_in_that_eV": 0.16, "film's_bonds_changed": {"broken": {"Hf–O": 20}, "made": {"Hf–O": 24}}, "neighbours_Å": "O 2.61, O 2.69, O 2.74, O 2.78, O 2.79, O 2.82, O 3.17, O 3.18, O 3.24, O 3.25, O 3.26", "guest's_Bader_charge_e": 0.82, "cell's_moment_μB": 0, "atoms_within_3.6_Å_of_the_guest_xyz": "O -2.16 0.10 -1.45; O -0.04 -2.47 1.07; O -1.01 0.06 2.54; O 2.26 -1.61 -0.15; O 1.72 0.04 -2.20; O -0.44 -2.20 -1.70; O -2.73 1.21 1.05; O 2.56 1.89 0.02; Hf -2.19 2.09 -1.16; O 2.84 -0.09 1.56; O 0.74 2.29 2.18; O -1.11 3.05 0.38; Hf -1.14 2.12 2.22; Hf 1.80 -2.07 1.90; Hf 3.27 0.13 -0.66; Hf 0.69 -1.40 -3.11"}, "cell 3": {"from_its_crystal_eV": -1.38, "charge_correction_in_that_eV": 0.17, "film's_bonds_changed": "none", "neighbours_Å": "O 2.52, O 2.61, O 2.67, O 2.83, O 2.85, O 2.91, O 2.91, O 2.98", "guest's_Bader_charge_e": 0.82, "cell's_moment_μB": 0, "atoms_within_3.6_Å_of_the_guest_xyz": "O 0.63 -2.35 0.62; O 0.47 0.86 -2.42; O -1.95 -1.27 1.31; O -2.11 -0.68 -1.75; O 1.08 0.85 2.49; O -1.49 1.27 2.15; O 0.38 2.85 0.43; O 2.41 1.68 -0.52; Hf 0.83 2.59 -1.63; Hf 2.18 2.15 1.45; Hf -0.20 -2.24 2.57; O -1.27 2.66 -1.98; Hf -2.83 1.31 -1.73"}, "cell 4": {"from_its_crystal_eV": -1.52, "charge_correction_in_that_eV": 0.2, "film's_bonds_changed": {"broken": {"Hf–O": 16}, "made": {"Hf–O": 18}}, "neighbours_Å": "O 2.60, O 2.65, O 2.76, O 2.88, O 2.94, O 2.97, O 3.02, Hf 3.08, O 3.19, O 3.39", "guest's_Bader_charge_e": 0.83, "cell's_moment_μB": 0, "atoms_within_3.6_Å_of_the_guest_xyz": "O -1.02 -1.69 1.69; O 1.28 -1.22 -1.97; O 0.60 2.62 0.63; O -1.36 -2.36 -0.94; O 2.58 1.24 -0.68; O -2.90 0.63 -0.09; O -0.30 1.59 -2.54; Hf 1.18 2.39 -1.55; O 1.00 0.64 2.96; O 1.21 -3.15 0.33; Hf -3.01 -1.18 1.19; O -2.20 0.31 2.65; Hf -0.03 -2.50 -2.48; O 3.35 -1.17 -0.03; Hf -0.60 -0.64 3.46"}}}}, "charges_with_no_value": {"0": "In r²SCAN an electron lies in the film, away from the guest, in most or all of the cells."}, "doubts": ["Some of these results are doubtful; see the notes after them."], "notes_on_the_results": {"doubts": ["At charge +1 in cell 2, the film ends 0.22 eV lower in r²SCAN once the guest is taken out again, and that gain isn't counted.", "At charge +1, the cells' sites rank quite differently in PBEsol than in r²SCAN, so the mean there is probably too high, and its levels unsure."]}, "run_times": ["the guest's starting places, by geometry alone, 4 runs: 5 to 6 s each on 4 vCPUs (AMD EPYC 9755).", "relaxations with a learned potential, and not DFT, 16 runs (109 atoms): 8 to 27 s each on one shared H100.", "relaxations at each charge, in r²SCAN at the searches' cutoff, in our DFT code, 4 runs (109 atoms): 33 to 45 s each on one H100.", "single points in r²SCAN, then r²SCAN+rVV10, then PBEsol, with the search for lower states, in our DFT code, 8 runs (108 to 109 atoms): 116 to 241 s each on 8 vCPUs (AMD EPYC, AMD EPYC 9755).", "single points in HSE06, then DD-PBE0, with the search for lower states, in our DFT code, 4 runs (108 atoms): 16 to 25 s each on one H200.", "single points in HSE06, then DD-PBE0, with the search for lower states, in our DFT code, 4 runs (109 atoms): 18 to 25 s each on one H100.", "relaxations of the film with the guest taken out, in r²SCAN at the searches' cutoff, in our DFT code, 4 runs (108 atoms): 78 to 121 s each on 4 vCPUs (AMD EPYC 9755).", "single points in r²SCAN, with the search for lower states, in our DFT code, 2 runs (108 atoms): 93 to 114 s each on 8 vCPUs (AMD EPYC 9755).", "relaxations at each charge, in r²SCAN at the searches' cutoff, in our DFT code, 2 runs: 2 s each on 4 vCPUs (AMD EPYC 9755).", "the free atom in r²SCAN, in our DFT code (1 atoms): 24 s on 8 vCPUs (AMD EPYC).", "the free atom in r²SCAN+rVV10, in our DFT code (1 atoms): 31 s on 8 vCPUs (AMD EPYC).", "the free atom in PBEsol, in our DFT code (1 atoms): 10 s on 8 vCPUs (AMD EPYC).", "the free atom in HSE06, in our DFT code (1 atoms): 27 s on 8 vCPUs (AMD EPYC).", "the free atom in DD-PBE0, in our DFT code (1 atoms): 44 s on 8 vCPUs (AMD EPYC 9755).", "the guest's own crystal, relaxed in r²SCAN, in our DFT code (1 atoms): 12 s on 8 vCPUs (AMD EPYC).", "the guest's own crystal, relaxed in r²SCAN+rVV10, in our DFT code (1 atoms): 15 s on 8 vCPUs (AMD EPYC).", "the guest's own crystal, relaxed in PBEsol, in our DFT code (1 atoms): 9 s on 8 vCPUs (AMD EPYC)."]}